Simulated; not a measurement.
{"formula": "Sr2MgPt2Al", "space_group": "Ibam", "property": "optical response and colour of a metal", "method": {"name": "r²SCAN", "program": "dft", "known_error": "In our tests on 21 metals, its reflectance near 633 nm missed the measured one by 4 percentage points in the median, but by 19 to 28 in copper, TiN and AuAl₂, and in an earlier test by 38 in VN."}, "notes": ["The spectrum is that of independent particles, without local fields or spin–orbit coupling. The free electrons' damping isn't calculated, but taken as 0.1 eV. The transitions between bands are smeared by 0.1 eV, and their lifetimes, which would smooth peaks and dips, are left out.", "A reflectance is a flat surface's at normal incidence, and the colour is that of its mirror reflection in daylight. They and ε are means over polarisations. The film is free-standing and has that mean ε, and the sunlight is AM1.5G. The sphere is far smaller than the wavelength, and a value for a range is a mean over photon energy. The dip is the lowest clear local minimum from 390 to 750 nm, and its place is only rough.", "The lowest plasmon is taken as the first energy at which ε₁ rises through zero with an ε₂ under 2, or under 5 if that zero is sharp. The strongest peak of energy loss can lie far higher. Over 8 eV ε₁ often grazes zero, so the plasmon can be many eV wide, and another zero could have counted. Its energy hasn't been tested against measurement."], "values": {"unscreened_plasma_energy_of_free_electrons_eV": 3.81, "least_unscreened_plasma_energy_over_polarisations_eV": 2.23, "polarisation_of_plasmon_and_onset": "along c", "lowest_plasmon_eV": 10.67, "interband_onset_eV": null, "reflectance_percent": {"450 nm": 47, "550 nm": 64, "633 nm": 68, "650 nm": 67}, "permittivity_at_633_nm": {"ε1": -11, "ε2": 18}, "dip_in_reflectance": {"wavelength_nm": 410, "reflectance_percent": 36}, "interband_ε2": {"0.5 eV": 45, "0.75 eV": 28, "1 eV": 20, "1.25 eV": 21, "1.5 eV": 23, "2 eV": 15, "3 eV": 6.7, "5 eV": 3.7}, "plasmonic_quality_−ε1/ε2_at_633_nm": 0.63, "colour_CIELAB": {"L*": 84, "a*": -2, "b*": 16, "C*": 16}, "sunlight_absorbed_by_an_opaque_piece_percent": 39, "daylight_through_a_10_nm_film_percent": 37, "width_of_hyperbolic_range_eV": 0.0, "absorption_of_a_small_sphere_in_water_um2_per_um3": {"400 to 700 nm": 29, "700 to 1350 nm": 5.2}, "mean_interband_ε2_from_800_to_2500_nm": 25}, "structure": {"cell": {"a": 6.148, "b": 15.091, "c": 6.22}, "sites": [["Sr", "8j", 0.2462, 0.1731, 0], ["Mg", "4a", 0, 0, 0.25], ["Pt", "8j", 0.2273, 0.4039, 0], ["Al", "4b", 0.5, 0, 0.25]], "relaxed_in": "r²SCAN", "starting_structure": "a calculated one from the Alexandria database"}, "ground_state": {"method": "r²SCAN", "program": "dft", "energy_above_hull_meV_per_atom": 1, "magnetic_order": "none"}, "notes_on_the_results": {"notes": ["The DFT code found the electrons' ground state again for the spectrum, with its own PAW datasets, at the structure that an earlier build had relaxed. The spectrum's ε₁ includes, at each photon energy, the part from the empty bands above those that are summed, and from the atoms' cores where their datasets allow that.", "The free electrons' plasma energy is 3.81 eV (4.3 along a, 2.2 along b and 4.5 along c). The plasmon is given for light polarised along c, where the crystal conducts best. That polarisation's ε₁ first rises through zero at 2.95 eV, but with an ε₂ of 4.9 that is too damped to count as a plasmon. With such a loss a zero counts only if its width is under a fifth of its energy, and this one's width is 1.09 eV. The lowest zero that is sharp, or has little loss, is the plasmon at 10.67 eV. By axis, the lowest plasmons are: none under 8 eV (a zero at 2.96 eV is too damped) along a, 6.94 eV (a zero at 0.56 eV is too damped) along b and none under 8 eV (a zero at 2.95 eV is too damped) along c.", "Up to 8 eV, the mean ε₂ of the transitions between bands has a local peak of 9.1 at 3.3 eV. For light polarised along c, the ε₂ of the transitions between bands is already over 1 at 0.3 eV, the lowest energy that is looked at, so no onset is given. A clear window, in which it stays under 1 just above the plasmon, is looked for only where the plasmon lies under 5 eV.", "At 633 nm, depending on the polarisation, it reflects 68% along a, 66% along b and 70% along c, a contrast of 4 points.", "Between 0.5 and 5 eV, a small sphere of it in water absorbs with its most prominent peak at 2.73 eV, where its cross-section for each volume is 49 μm² per μm³ and ε is −2.6 + 4.2i for the polarisation that absorbs most. By 5 eV that cross-section has risen further, to 113. The sphere's plasmon needs ε₁ near −3.5 and a small ε₂.", "From 0.57 eV to 1.83 eV, ε₁ is negative for one polarisation and positive for another, and that is the widest of several such stretches. But to count as hyperbolic it has to be larger in size than ε₂ in both, and no such range is 0.05 eV wide. Within that stretch it comes nearest at 1.47 eV, where ε is −7.6 + 24i along a, 14 + 24i along b and −15 + 25i along c.", "ε₁ only grazes zero at the plasmon of 10.67 eV, so a small change in ε₁ would remove that crossing. At energies just above the plasmon it stays under 0.05, and it turns negative again at 11.00 eV. Its widest positive stretch after that is from 11.21 eV to the spectrum's end, at 24.00 eV."]}, "run_times": {"this_property": ["r²SCAN single point with independent-particle optics (12 atoms, 200 k-points, 123 empty bands, k·p interpolation between 100 of the k-points): 84 s on 16 vCPUs (Intel Xeon)."]}}